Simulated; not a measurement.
{"formula": "K3Na3VCl8", "space_group": "R-3m", "property": "band gap", "method": {"name": "HSE06, without phonons or spin–orbit coupling", "program": "dft", "known_error": "In our tests on 44 magnetic insulators of 3d metals, HSE06 missed the measured gap, mostly an edge of absorption, by 0.7 eV on average, and was usually too wide."}, "notes": ["The least direct gap is taken within one spin.", "Excitations within a partly filled d shell can absorb light far below this gap.", "Coordinates of k are in the reciprocal axes of the conventional cell.", "The remaining notes are on the crystal's structure and ground state.", "r²SCAN+U+rVV10 can choose the wrong magnetic order, or give one to a crystal that really has none."], "caution": "The crystal's structure or ground state is in some doubt; see the notes after the results.", "structure": {"cell": {"a": 8.043, "c": 21.172}, "sites": [["K", "9d", 0.5, 0, 0.5], ["Na", "9e", 0.5, 0, 0], ["V", "3a", 0, 0, 0], ["Cl", "6c", 0, 0, 0.2602], ["Cl", "18h", 0.1514, 0.8486, 0.0669]], "relaxed_in": "r²SCAN+U+rVV10 (U = 1 eV on V)", "starting_structure": "a calculated one from the Alexandria database"}, "values": {"band_gap_eV": 4.16, "gap_type": "indirect", "valence_top_at": "zone-boundary point k = (0, 0.5, 1)", "conduction_bottom_at": "Γ", "least_direct_gap_eV": 4.23, "least_direct_gap_at": "Γ", "sizes_of_the_largest_moments_within_atomic_spheres_μB": {"V": 2.54}}, "ground_state": {"method": "r²SCAN+U+rVV10", "program": "dft", "energy_above_hull_meV_per_atom": 38, "band_gap_eV": 3.26, "magnetic_order": "ferromagnetic", "kind_of_order_is_decided_in_this_method": false}, "notes_on_the_results": {"notes": ["Both edges belong to the majority spin.", "The remaining notes are on the crystal's structure and ground state.", "The magnetic order is undecided, since the lowest states are too close to rank with confidence. The spins lie 8.0 Å or more apart and hardly couple, so they would be paramagnetic at all but the lowest temperatures.", "The gap depends on the order: in r²SCAN+U+rVV10 and on the same k-points, another state, with opposed spins and no net moment, has a gap that is 0.08 eV wider."]}, "run_times": {"this_property": ["HSE06 single point with band energies (15 atoms, 16 k-points, bands at 2 k-points, spin-polarised): 35 s on 16 vCPUs (Intel Xeon)."]}}